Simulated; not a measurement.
{"material": "amorphous SiO₂/largely crystalline HfO₂ with an oxide layer of 50% Be and 50% Ga", "family": "dipole layers between amorphous silica and largely crystalline hafnia", "design": {"dopant": "Be", "codopant": "Ga", "share": 50}, "added_cations_1e14_per_cm2": {"Be": 3.63, "Ga": 3.63}, "method": "Learned potentials made this structure. NEP89 quenched the two films, and PET-MAD relaxed them, and then, with every mass set to 25 u, melted the middle of the stack at 5000 K, held it at 3200 K for 4.5 ps, cooled it to 1400 K in 9 ps and then to 100 K, and relaxed it. r²SCAN at 500 eV (PAW, Γ point, dipole correction) then relaxed it for up to 12 steps, towards 0.12 eV/Å. Atoms tagged 0 stayed where the potentials put them, and those tagged 2 moved as one body. The undoped stacks' and crystalline oxides' values were calculated beforehand in the DFT code, with the same PAW files. A threshold shift is the vacuum step of a blank, which is the same stack with a layer of HfO₂, less this stack's.", "check_against_measurements": "This method missed its check: for six elements, differences between mean shifts were 0.32 V off, where 0.25 was allowed and predicting no change gives 0.44. That supports a large change's direction, and not its size. The other quantities are unchecked. No measured shift was compared for Be. No measured shift was compared for Ga.", "limits": "There is no silicon channel, gate metal or fixed charge, and the layer was put at the interface by hand. The potentials have no explicit long-range electrostatics. PET-MAD's energies favour large dipoles more than r²SCAN's do, so it probably exaggerates differences between layers. The slab's free faces can set its gap. The melt's height is fixed by an assumed volume for each oxide, which the added thickness mostly repeats.", "note": "This is one small glass. Its step scatters from glass to glass by 0.6 to 1.2 V, depending on the layer, so only the mean of many is a prediction. A state's shares are as the DFT code divides it among the atoms, and another division would give other shares.", "zero_of_the_shifts": "The blank only adds HfO₂ to HfO₂, which should shift nothing, yet its vacuum step lies 0.26 ± 0.05 V from that of the stack with no layer, for an unknown cause. So the zero of these shifts is unsure by about that much, and those from the blank were mostly more negative than the measured ones.", "threshold_shift_of_all_cells_V": {"mean": 0.03, "standard_error": 0.076, "cells": 126, "mean_from_the_stack_with_no_layer": 0.293}, "r2SCAN": {"vacuum_step_hafnia_less_silica_eV": -0.866, "slab_gap_eV": 3.519, "highest_filled_state_shares": {"Si": 0.0, "O": 0.94, "Hf": 0.06, "Ga": 0.0, "Be": 0.0}, "lowest_empty_state_shares": {"Si": 0.0, "O": 0.45, "Hf": 0.53, "Ga": 0.02, "Be": 0.0}, "threshold_shift_V": -0.295, "largest_force_left_eV_per_angstrom": 0.109, "dopants": {"Be": {"effective_coordination_number": 2.93, "oxygen_bond_angstrom": 1.559, "share_of_its_oxygens_on_Si": 0.33, "share_of_its_oxygens_on_Hf": 0.56}, "Ga": {"effective_coordination_number": 3.92, "oxygen_bond_angstrom": 1.845, "share_of_its_oxygens_on_Si": 0.33, "share_of_its_oxygens_on_Hf": 0.73}}, "Si_O_Si_bridges": 43, "oxygens_on_one_Si": 10, "O_O_bonds": 0}, "structure_from_the_learned_potentials": {"cell_angstrom": [10.5, 10.5, 28.0], "elements": "Si Si O O Si O Si O Si Si O O O O O O Si O O Si O O Si O O O O O Si O O O O Si O O Si Si O O Si O Si Si O O Si Si O O O O O O Si O O O O O O O Si O O Si O Si Si O O Si O O O O O O Hf O Hf O O O Hf O O O O O O O Hf O O Hf O O O Hf O Hf Hf Hf Hf O Hf O Hf Hf O Hf O O O O O Hf O O Hf Hf O O Hf Hf O O O O O O O O O Hf Hf O O O Hf O Hf Hf Ga Be O O O O O Be O Ga O Be Be O Ga O Ga O", "tags": "010100001110000111011110010011111110011000011100010101100011100111101110222111122111211111221222111121221221211221212112212121111211122211211112111111111111111111", "positions_angstrom": [[4.026, 0.804, 5.983], [4.191, 4.019, 13.791], [7.85, 9.579, 5.137], [7.286, 7.116, 9.904], [6.425, 9.243, 5.894], [7.815, 1.216, 8.35], [9.622, 6.257, 5.812], [5.628, 2.714, 8.63], [4.301, 8.277, 9.826], [2.406, 2.864, 10.451], [0.304, 8.004, 10.504], [0.784, 2.546, 5.292], [5.471, 4.987, 5.343], [0.204, 5.222, 5.111], [9.85, 6.064, 7.43], [5.061, 7.608, 8.588], [6.921, 2.094, 9.382], [1.31, 10.402, 9.547], [6.724, 6.075, 7.404], [6.218, 6.504, 8.855], [10.053, 4.359, 9.274], [3.804, 3.616, 10.212], [9.401, 3.446, 10.389], [9.876, 7.841, 5.465], [8.093, 5.905, 5.302], [4.704, 9.827, 10.027], [2.8, 4.302, 5.231], [1.184, 4.244, 7.304], [3.712, 6.64, 12.26], [3.465, 2.536, 13.531], [1.555, 6.11, 9.102], [2.261, 2.123, 8.978], [4.882, 0.683, 14.953], [4.718, 4.004, 8.934], [5.609, 5.191, 9.544], [3.598, 0.368, 7.516], [8.024, 10.09, 8.26], [1.664, 7.269, 10.208], [4.637, 7.348, 11.124], [4.524, 2.376, 5.827], [1.084, 0.961, 5.595], [5.212, 10.276, 5.51], [9.383, 9.387, 5.706], [7.741, 8.376, 10.814], [5.71, 3.655, 14.084], [2.066, 1.537, 11.43], [1.238, 4.073, 5.692], [2.177, 0.593, 8.305], [4.113, 4.438, 7.484], [4.721, 0.445, 12.388], [6.049, 7.687, 5.496], [2.208, 6.704, 11.636], [2.629, 0.649, 5.114], [8.298, 9.488, 9.74], [3.984, 0.997, 13.691], [6.734, 9.429, 7.496], [9.28, 9.691, 7.312], [1.032, 0.646, 7.183], [7.846, 3.248, 10.026], [1.447, 3.924, 11.172], [2.735, 8.276, 9.543], [10.432, 10.447, 5.013], [4.257, 4.004, 5.926], [6.46, 1.185, 10.632], [4.083, 5.101, 12.567], [0.745, 0.794, 10.784], [8.71, 7.826, 11.988], [0.467, 5.274, 8.324], [5.644, 10.432, 11.196], [6.618, 9.224, 11.651], [10.102, 1.946, 10.493], [6.55, 6.152, 5.809], [5.612, 9.92, 22.175], [8.078, 8.5, 20.832], [3.062, 10.043, 22.288], [8.711, 7.998, 14.791], [1.113, 1.228, 15.919], [7.426, 2.99, 18.752], [0.731, 1.099, 14.006], [0.085, 10.071, 22.331], [9.914, 1.497, 21.978], [0.192, 10.461, 12.093], [0.397, 8.367, 20.351], [6.91, 9.144, 16.376], [9.68, 4.834, 21.845], [8.475, 5.491, 15.98], [8.263, 3.117, 14.331], [7.118, 6.588, 18.686], [4.645, 1.706, 17.735], [0.48, 4.826, 20.247], [3.173, 6.701, 22.216], [8.102, 4.648, 20.661], [0.843, 1.181, 17.888], [0.677, 3.16, 22.124], [8.546, 6.526, 22.306], [6.833, 10.105, 20.605], [5.962, 6.798, 15.992], [0.761, 8.38, 13.745], [5.573, 4.748, 20.213], [9.86, 4.168, 15.12], [5.641, 1.444, 20.369], [4.496, 5.425, 16.593], [4.317, 8.383, 21.726], [2.006, 3.156, 20.599], [2.656, 8.328, 17.79], [2.829, 8.41, 20.312], [1.718, 10.106, 20.682], [7.509, 5.536, 13.398], [4.368, 1.197, 21.979], [8.75, 9.688, 16.055], [4.33, 9.367, 17.275], [9.739, 8.176, 21.883], [0.486, 6.586, 22.187], [5.549, 8.282, 20.034], [2.907, 4.948, 20.371], [0.322, 1.235, 20.213], [5.894, 1.887, 22.987], [0.836, 4.917, 18.096], [9.455, 0.519, 17.707], [8.764, 3.106, 22.687], [7.043, 6.475, 20.788], [7.984, 4.914, 17.914], [8.152, 1.016, 21.257], [1.421, 2.979, 18.548], [4.436, 5.084, 21.88], [5.228, 3.28, 18.695], [9.643, 5.76, 18.373], [9.557, 3.32, 17.039], [1.715, 6.663, 18.51], [3.593, 3.161, 22.049], [10.184, 8.552, 16.763], [6.082, 4.328, 17.144], [0.748, 5.366, 16.108], [5.665, 6.913, 22.162], [2.847, 1.292, 20.457], [1.8, 6.61, 20.618], [5.584, 0.364, 16.766], [1.82, 10.085, 18.514], [6.125, 4.439, 22.666], [3.669, 4.274, 17.97], [0.093, 7.218, 15.348], [7.448, 1.253, 16.128], [5.946, 8.106, 17.922], [6.954, 2.954, 21.747], [7.414, 6.662, 14.907], [8.191, 1.684, 14.819], [10.082, 5.734, 13.806], [9.48, 4.286, 11.818], [3.797, 7.594, 13.565], [3.486, 4.745, 15.045], [9.31, 0.573, 14.539], [8.93, 5.537, 12.735], [2.115, 8.006, 15.882], [8.342, 1.954, 17.618], [6.633, 10.103, 18.589], [0.48, 3.924, 12.322], [7.1, 4.076, 13.851], [4.21, 6.986, 17.892], [10.356, 8.584, 12.145], [2.59, 0.049, 13.869], [2.565, 8.688, 14.217], [0.486, 3.04, 13.682]]}, "structure_after_r2SCAN": {"cell_angstrom": [10.5, 10.5, 28.0], "elements": "Si Si O O Si O Si O Si Si O O O O O O Si O O Si O O Si O O O O O Si O O O O Si O O Si Si O O Si O Si Si O O Si Si O O O O O O Si O O O O O O O Si O O Si O Si Si O O Si O O O O O O Hf O Hf O O O Hf O O O O O O O Hf O O Hf O O O Hf O Hf Hf Hf Hf O Hf O Hf Hf O Hf O O O O O Hf O O Hf Hf O O Hf Hf O O O O O O O O O Hf Hf O O O Hf O Hf Hf Ga Be O O O O O Be O Ga O Be Be O Ga O Ga O", "tags": "010100001110000111011110010011111110011000011100010101100011100111101110222111122111211111221222111121221221211221212112212121111211122211211112111111111111111111", "positions_angstrom": [[4.026, 0.804, 5.983], [4.318, 3.975, 13.821], [7.85, 9.579, 5.137], [7.317, 7.125, 9.899], [6.425, 9.243, 5.894], [7.815, 1.216, 8.35], [9.622, 6.257, 5.812], [5.628, 2.714, 8.63], [4.318, 8.25, 9.843], [2.414, 2.873, 10.438], [0.345, 7.967, 10.573], [0.784, 2.546, 5.292], [5.471, 4.987, 5.343], [0.204, 5.222, 5.111], [9.85, 6.064, 7.43], [5.074, 7.6, 8.592], [6.929, 2.099, 9.378], [1.346, 10.396, 9.559], [6.724, 6.075, 7.404], [6.238, 6.507, 8.861], [10.057, 4.347, 9.268], [3.807, 3.63, 10.2], [9.423, 3.427, 10.39], [9.876, 7.841, 5.465], [8.093, 5.905, 5.302], [4.708, 9.806, 10.036], [2.8, 4.302, 5.231], [1.184, 4.244, 7.304], [3.78, 6.58, 12.263], [3.528, 2.503, 13.62], [1.552, 6.1, 9.111], [2.26, 2.124, 8.975], [5.054, 0.638, 14.931], [4.73, 4.011, 8.93], [5.634, 5.186, 9.542], [3.598, 0.368, 7.516], [8.024, 10.09, 8.26], [1.693, 7.225, 10.25], [4.684, 7.304, 11.118], [4.524, 2.376, 5.827], [1.084, 0.961, 5.595], [5.212, 10.276, 5.51], [9.383, 9.387, 5.706], [7.768, 8.388, 10.817], [5.84, 3.55, 14.002], [2.091, 1.553, 11.438], [1.238, 4.073, 5.692], [2.177, 0.593, 8.305], [4.113, 4.438, 7.484], [4.754, 0.464, 12.368], [6.049, 7.687, 5.496], [2.272, 6.626, 11.647], [2.629, 0.649, 5.114], [8.312, 9.497, 9.737], [4.096, 0.974, 13.723], [6.734, 9.429, 7.496], [9.28, 9.691, 7.312], [1.032, 0.646, 7.183], [7.864, 3.239, 10.03], [1.458, 3.934, 11.147], [2.752, 8.241, 9.585], [10.432, 10.447, 5.013], [4.257, 4.004, 5.926], [6.468, 1.179, 10.615], [4.152, 5.046, 12.594], [0.775, 0.786, 10.796], [8.729, 7.878, 12.006], [0.467, 5.274, 8.324], [5.661, 10.426, 11.182], [6.63, 9.224, 11.644], [10.121, 1.922, 10.495], [6.55, 6.152, 5.809], [5.834, 10.02, 22.167], [8.299, 8.6, 20.824], [3.284, 10.143, 22.28], [8.876, 8.019, 14.797], [1.263, 1.343, 15.903], [7.645, 3.018, 18.806], [0.903, 1.149, 13.992], [0.307, 10.171, 22.323], [10.135, 1.596, 21.97], [0.264, 10.451, 12.115], [0.615, 8.458, 20.346], [7.117, 9.157, 16.412], [9.902, 4.934, 21.838], [8.682, 5.535, 16.001], [8.41, 3.142, 14.385], [7.337, 6.649, 18.69], [4.868, 1.756, 17.702], [0.697, 4.93, 20.243], [3.395, 6.801, 22.208], [8.323, 4.748, 20.654], [1.019, 1.27, 17.884], [0.899, 3.26, 22.117], [8.768, 6.626, 22.298], [7.055, 10.205, 20.597], [6.14, 6.822, 16.014], [0.877, 8.347, 13.746], [5.799, 4.791, 20.215], [10.035, 4.162, 15.159], [5.863, 1.544, 20.362], [4.692, 5.453, 16.651], [4.538, 8.483, 21.719], [2.228, 3.256, 20.591], [2.841, 8.407, 17.782], [3.051, 8.51, 20.304], [1.94, 10.206, 20.674], [7.608, 5.522, 13.454], [4.59, 1.296, 21.971], [8.945, 9.714, 16.067], [4.52, 9.41, 17.278], [9.96, 8.275, 21.875], [0.708, 6.686, 22.179], [5.769, 8.363, 20.034], [3.129, 5.048, 20.364], [0.536, 1.328, 20.2], [6.116, 1.987, 22.979], [1.065, 4.998, 18.102], [9.65, 0.54, 17.711], [8.986, 3.206, 22.679], [7.264, 6.575, 20.781], [8.198, 4.948, 17.95], [8.374, 1.116, 21.249], [1.614, 3.054, 18.546], [4.658, 5.184, 21.873], [5.452, 3.289, 18.73], [9.861, 5.825, 18.334], [9.709, 3.333, 17.067], [1.918, 6.746, 18.504], [3.815, 3.26, 22.042], [10.378, 8.58, 16.76], [6.294, 4.369, 17.186], [0.945, 5.372, 16.099], [5.887, 7.012, 22.155], [3.068, 1.392, 20.45], [2.022, 6.71, 20.61], [5.77, 0.387, 16.753], [2.018, 10.184, 18.494], [6.347, 4.539, 22.659], [3.884, 4.293, 18.028], [0.231, 7.211, 15.369], [7.634, 1.268, 16.142], [6.132, 8.144, 17.936], [7.176, 3.053, 21.74], [7.582, 6.679, 14.927], [8.372, 1.699, 14.835], [10.2, 5.697, 13.796], [9.512, 4.257, 11.822], [3.886, 7.542, 13.557], [3.701, 4.721, 15.108], [9.497, 0.61, 14.552], [9.013, 5.468, 12.779], [2.277, 8.016, 15.89], [8.507, 1.957, 17.647], [6.821, 10.195, 18.59], [0.525, 3.958, 12.323], [7.225, 4.053, 13.888], [4.393, 7.039, 17.909], [10.387, 8.586, 12.196], [2.71, 0.022, 13.905], [2.68, 8.661, 14.206], [0.592, 3.068, 13.66]]}, "run_times": ["melt and quench of 2 cells with the learned potential PET-MAD, 64 runs (162 atoms): 2,162 to 5,181 s each on 4 vCPUs (AMD EPYC, Intel Xeon).", "r²SCAN relaxation, 127 runs (162 atoms): 99 to 544 s each on 16 vCPUs (AMD EPYC, Intel Xeon).", "HSE06 single point, 4 runs (162 atoms): 390 to 727 s each on 16 vCPUs (AMD EPYC, Intel Xeon)."]}